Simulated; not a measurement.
{"formula": "LiFeV(PO4)2F2", "space_group": "P1", "property": "electric field gradients and quadrupole couplings", "method": {"name": "r²SCAN+U (U = 2.5 eV on Fe and 1 eV on V)", "program": "dft", "known_error": "In our tests on 74 crystals, none a known magnet or with a U, 83 quadrupole couplings lay typically 10% from the measured ones, but small ones can be far off, and in four salts with nearly degenerate d orbitals Fe's Mössbauer splittings were mostly 1.6 to 3 times too large."}, "notes": ["The gradients are for atoms at rest. Vzz is the tensor's principal value of largest size. A coupling is the size of eQVzz/h, for the isotope's tabulated quadrupole moment Q (Stone, IAEA, INDC(NDS)-0833, 2021). A site's number counts its element's sites in the structure's order.", "The gradients are those of the magnetic state, whose order, uneven filling of the orbitals or slight distortion can give a site a gradient or an asymmetry that the structure's symmetry forbids. Where it makes a site's atoms differ, the largest is given. An NQR line leaves out the hyperfine field of that order, which would split it.", "The remaining notes are on the crystal's structure and ground state.", "In our tests on oxides, the gap in r²SCAN with a U missed measured ones by 0.5 eV on average, and was about as often too wide as too narrow.", "r²SCAN+U can choose the wrong magnetic order, or give one to a crystal that really has none."], "caution": "Some of these results are doubtful; see the notes after them.", "values": {"sites": {"Li": {"Vzz_1e21_V_per_m2": -0.084, "asymmetry": 0.33, "isotope": "7Li", "quadrupole_coupling_size_MHz": 0.082, "highest_NQR_line_MHz": 0.042}, "Fe": {"Vzz_1e21_V_per_m2": 7.6, "asymmetry": 0.3}, "V": {"Vzz_1e21_V_per_m2": 3.42, "asymmetry": 0.98, "isotope": "51V", "quadrupole_coupling_size_MHz": 4.3, "highest_NQR_line_MHz": 0.826}, "P1": {"Vzz_1e21_V_per_m2": 3.55, "asymmetry": 0.74}, "P2": {"Vzz_1e21_V_per_m2": 2.74, "asymmetry": 0.8}, "O1": {"Vzz_1e21_V_per_m2": 9.46, "asymmetry": 0.44, "isotope": "17O", "quadrupole_coupling_size_MHz": 5.86, "highest_NQR_line_MHz": 1.7}, "O2": {"Vzz_1e21_V_per_m2": 8.61, "asymmetry": 0.04, "isotope": "17O", "quadrupole_coupling_size_MHz": 5.33, "highest_NQR_line_MHz": 1.6}, "O3": {"Vzz_1e21_V_per_m2": 9.66, "asymmetry": 0.18, "isotope": "17O", "quadrupole_coupling_size_MHz": 5.98, "highest_NQR_line_MHz": 1.78}, "O4": {"Vzz_1e21_V_per_m2": 9.4, "asymmetry": 0.25, "isotope": "17O", "quadrupole_coupling_size_MHz": 5.82, "highest_NQR_line_MHz": 1.72}, "O5": {"Vzz_1e21_V_per_m2": 9.06, "asymmetry": 0.36, "isotope": "17O", "quadrupole_coupling_size_MHz": 5.61, "highest_NQR_line_MHz": 1.64}, "O6": {"Vzz_1e21_V_per_m2": 9.59, "asymmetry": 0.13, "isotope": "17O", "quadrupole_coupling_size_MHz": 5.93, "highest_NQR_line_MHz": 1.77}, "O7": {"Vzz_1e21_V_per_m2": 9.37, "asymmetry": 0.07, "isotope": "17O", "quadrupole_coupling_size_MHz": 5.8, "highest_NQR_line_MHz": 1.74}, "O8": {"Vzz_1e21_V_per_m2": 9.26, "asymmetry": 0.32, "isotope": "17O", "quadrupole_coupling_size_MHz": 5.73, "highest_NQR_line_MHz": 1.69}, "F1": {"Vzz_1e21_V_per_m2": 9.06, "asymmetry": 0.45}, "F2": {"Vzz_1e21_V_per_m2": 10.8, "asymmetry": 0.23}}}, "structure": {"cell": {"a": 5.074, "b": 5.281, "c": 7.264, "alpha": 109.86, "beta": 105.86, "gamma": 97.04}, "sites": [["Li", "1a", 0, 0, 0], ["Fe", "1a", 0.5783, 0.9355, 0.3328], ["V", "1a", 0.0698, 0.4336, 0.8225], ["P", "1a", 0.5047, 0.5578, 0.5857], ["P", "1a", 0.6329, 0.3156, 0.0688], ["O", "1a", 0.3115, 0.2289, 0.9531], ["O", "1a", 0.3356, 0.5642, 0.7392], ["O", "1a", 0.4265, 0.2652, 0.4234], ["O", "1a", 0.4284, 0.77, 0.4973], ["O", "1a", 0.7248, 0.1032, 0.1576], ["O", "1a", 0.7245, 0.6123, 0.2253], ["O", "1a", 0.7936, 0.2883, 0.9092], ["O", "1a", 0.8181, 0.6491, 0.7278], ["F", "1a", 0.2067, 0.7573, 0.0845], ["F", "1a", 0.934, 0.121, 0.5693]], "relaxed_in": "r²SCAN+U (U = 2.5 eV on Fe and 1 eV on V)", "starting_structure": "a calculated one from the Materials Project"}, "ground_state": {"method": "r²SCAN+U", "program": "dft", "energy_above_hull_meV_per_atom": 3, "magnetic_order": "antiferromagnetic"}, "notes_on_the_results": {"notes": ["By Löwdin's projections, V's d orbitals hold 3.04 electrons, and dxy + dx²−y² − (dxz + dyz)/2 − dz² is +0.42, with z along the axis of Vzz. These counts move charge from anions to cations, so they compare only between sites with like neighbours, and to about 0.03 electron. A positive imbalance makes Vzz more positive, but uneven p orbitals, which aren't counted, often outweigh it.", "Where the asymmetry is near 1, Vzz's sign and axis say little.", "The remaining notes are on the crystal's structure and ground state.", "The electrons with a U may settle in several states, and this is the lowest that a search found in this cell."]}, "run_times": {"this_property": ["r²SCAN+U single point with electric field gradients (30 atoms, 135 k-points, spin-polarised): 1.9 min on 16 vCPUs (Intel Xeon).", "r²SCAN+U single point (30 atoms, 135 k-points, spin-polarised): 48 s on 16 vCPUs (AMD EPYC).", "Together these used 44 vCPU-minutes."]}}